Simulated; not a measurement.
{"formula": "CrRhAs2", "space_group": "Pmc2_1", "property": "Bader charges", "method": {"name": "r²SCAN, with Bader's analysis of the density", "program": "our DFT code", "known_error": "In our tests on over 100 crystals, our DFT code's and VASP's mean charges of an element differed by 0.01 e in the median, and by about 0.3 e at most, in perchlorates, where our DFT code's match a calculation with all the electrons."}, "notes": ["Sites are numbered by element in the order of the structure's list, and are given only where an element's atoms differ by 0.05 e or more.", "A Bader charge is not an oxidation state: in a salt it's usually smaller, and in an alloy it also counts how the atoms share the space.", "Our own script averages the atoms' charges, and gives any maximum of the density on a bond between two like atoms of a non-metal or metalloid to those atoms.", "Electrons between the atoms, as in an electride, count as an atom's unless the density has a maximum there.", "The remaining notes are on the crystal's structure and ground state.", "r²SCAN puts the magnetic metals Cr, Fe and Co too low in energy beside many of their compounds, so one that has been made can seem unstable, most of all where that element is among its competing phases.", "r²SCAN can give a metal moments that are too large, or that the real one lacks, and can choose the wrong order."], "structure": {"cell": {"a": 3.617, "b": 6.107, "c": 5.672}, "sites": [["Cr", "2a", 0, 0.0495, 0], ["Rh", "2b", 0.5, 0.4516, 0.0098], ["As", "2a", 0, 0.3356, 0.3019], ["As", "2b", 0.5, 0.163, 0.7054]], "relaxed_in": "r²SCAN", "starting_structure": "a calculated one from the Open Quantum Materials Database"}, "values": {"mean_charges_e": {"Cr": 0.93, "Rh": -0.11, "As": -0.41}, "charges_of_unlike_sites_e": {"As1": -0.24, "As2": -0.57}, "mean_basin_volumes_Å3": {"Cr": 10.6, "Rh": 15.7, "As": 18.1}}, "ground_state": {"method": "r²SCAN", "program": "our DFT code", "energy_above_hull_meV_per_atom": 49, "magnetic_order": "ferromagnetic"}, "run_times": {"this_property": ["Our DFT code, r²SCAN single point with Bader charges (8 atoms, 672 k-points, spin-polarised): 1.9 min on 16 vCPUs (Intel Xeon)."]}}